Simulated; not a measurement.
{"formula": "MgAg2Cd", "space_group": "Fm-3m", "property": "plasma frequency and Fermi velocity", "method": {"name": "r²SCAN", "program": "The DFT code and BoltzTraP2 26.3.1", "known_error": "In our tests on 28 metals, its plasma frequencies missed the measured ones by 13% in the median and were mostly too high, most of all in the magnets Fe and FeSn, at 1.7 and 2.6 times the measured."}, "notes": ["BoltzTraP2 interpolated the bands from 104 irreducible k-points. The sums over the Fermi surface are at 300 K, without spin–orbit coupling. The plasma frequency is Drude's, unscreened. All electrons are taken to have one mean free path λ, which isn't calculated. Correlations that make electrons heavier are left out."], "caution": "The crystal's structure or ground state is in some doubt; see the notes after the results.", "structure": {"cell": {"a": 6.64}, "sites": [["Mg", "4a", 0, 0, 0], ["Ag", "8c", 0.25, 0.25, 0.25], ["Cd", "4b", 0.5, 0.5, 0.5]], "relaxed_in": "r²SCAN", "starting_structure": "a measured one from the Crystallography Open Database"}, "values": {"plasma_frequency_eV": 8.72, "rms_fermi_velocity_1e5_m_per_s": 14.4, "resistivity_times_mean_free_path_1e-16_ohm_m2": 9.42}, "ground_state": {"method": "r²SCAN", "program": "dft", "energy_above_hull_meV_per_atom": 0, "magnetic_order": "none"}, "notes_on_the_results": {"notes": ["On their own k-mesh, these sums have 0.26 states per eV and atom at the Fermi level.", "The remaining notes are on the crystal's structure and ground state.", "Learned potentials relaxed some other structures of this formula and put them higher, and DFT didn't calculate them, so one may still be lower."]}, "run_times": {"this_property": ["r²SCAN single point with band energies, 3 runs (4 atoms, 9×9×9 k-mesh): from 6 s (bands at 45 k-points) to 7 s (bands at 320 k-points) on 4 vCPUs (AMD EPYC), summing to 19 s.", "BoltzTraP2, band interpolation and Boltzmann transport, 2 runs (4 atoms, 3 bands): 6 s (45 irreducible k-points) and 6 s (104 irreducible k-points) on 4 vCPUs (AMD EPYC).", "Together these used 2.1 vCPU-minutes."]}}